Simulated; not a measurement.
{"formula": "FePd", "space_group": "P4/nmm", "property": "electric field gradients and quadrupole couplings", "method": {"name": "r²SCAN", "program": "our DFT code", "known_error": "In our tests on 74 crystals, none a known magnet or with a U, 83 quadrupole couplings lay typically 10% from the measured ones, but small ones can be far off, and in four salts with nearly degenerate d orbitals Fe's Mössbauer splittings were mostly 1.6 to 3 times too large."}, "notes": ["The gradients are for atoms at rest. Vzz is the tensor's principal value of largest size. A coupling is the size of eQVzz/h, for the isotope's tabulated quadrupole moment Q (Stone, IAEA, INDC(NDS)-0833, 2021).", "The gradient at Pd is what is left of large parts that cancel. In our repeats of gradients over 0.3 × 10²¹ V/m² that passed our other checks, our DFT code's and VASP's sizes differed by over a quarter at 3 of 36 sites of Pd and 12 of 55 of Pt.", "The gradients are those of the magnetic state, whose order, uneven filling of the orbitals or slight distortion can give a site a gradient or an asymmetry that the structure's symmetry forbids. Where it makes a site's atoms differ, the largest is given. An NQR line leaves out the hyperfine field of that order, which would split it.", "The remaining notes are on the crystal's structure and ground state.", "r²SCAN puts the magnetic metals Cr, Fe and Co too low in energy beside many of their compounds, so one that has been made can seem unstable, most of all where that element is among its competing phases.", "r²SCAN can give a metal moments that are too large, or that the real one lacks, and can choose the wrong order."], "caution": "Some of these results are doubtful; see the notes after them.", "structure": {"origin_choice": 2, "cell": {"a": 2.861, "c": 6.707}, "sites": [["Fe", "2c", 0.25, 0.25, 0.1132], ["Pd", "2c", 0.25, 0.25, 0.6493]], "relaxed_in": "r²SCAN", "starting_structure": "a calculated one from the Alexandria database"}, "values": {"sites": {"Fe": {"Vzz_1e21_V_per_m2": 1.48, "asymmetry": 0.0}, "Pd": {"Vzz_1e21_V_per_m2": -1.55, "asymmetry": 0.0, "Vzz_axis": "along c", "isotope": "105Pd", "quadrupole_coupling_size_MHz": 24.8, "highest_NQR_line_MHz": 7.43}}}, "ground_state": {"method": "r²SCAN", "program": "our DFT code", "energy_above_hull_meV_per_atom": 8, "magnetic_order": "ferromagnetic"}, "notes_on_the_results": {"notes": ["By Löwdin's projections, Pd's d orbitals hold 9.37 electrons, and dxy + dx²−y² − (dxz + dyz)/2 − dz² is −0.01, with z along the axis of Vzz. These counts move charge from anions to cations, so they compare only between sites with like neighbours, and to about 0.03 electron. A positive imbalance makes Vzz more positive, but uneven p orbitals, which aren't counted, often outweigh it.", "At Fe, a coarser mesh of k-points may change the gradient by up to a quarter, or by 0.04 × 10²¹ V/m² where it is small.", "The remaining notes are on the crystal's structure and ground state.", "The crystal's relaxation moved far from the starting structure.", "The crystal's relaxation began in space group Pmmn with 4 atoms in the primitive cell, and ended within 0.03 Å of the higher symmetry of space group P4/nmm."]}, "run_times": {"this_property": ["Our DFT code, r²SCAN single point with electric field gradients, 2 runs (4 atoms, spin-polarised): 43 s (7,056 k-points) and 90 s (18,502 k-points) on 16 vCPUs (AMD EPYC).", "Our DFT code, r²SCAN single point (4 atoms, 3,888 k-points, spin-polarised): 1.9 min on 4 vCPUs (AMD EPYC).", "Together these used 43 vCPU-minutes."]}}